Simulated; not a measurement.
{"property": "capture of carriers at a defect's level", "host": "α-Al₂O₃", "formula": "Al2O3", "space_group": "R-3c", "defect": "Cl on a site of O next to Si on a site of Al", "symbol": "Cl_O–Si_Al", "level": "(+1/0)", "method": "Every value is calculated by DFT, and not measured, in our plane-wave PAW DFT code. Each is under its method's name: the screened hybrid HSE06; DD-r²SCAN, which is r²SCAN with a share of 1/ε∞ = 0.322 of unscreened exact exchange; the middle-range hybrid HISS; or plain r²SCAN, whose gap is too narrow. The cell has 190 sites, on r²SCAN's lattice, with one mean-value k-point and smooth cutoffs centred on 510 eV (HSE06 and HISS) and 540 eV (DD-r²SCAN and r²SCAN). Each charge's start came from a search of many sites, shapes and spins in r²SCAN and HSE06, on an earlier build. HSE06 relaxed those starts. To find two states that a downhill path joins, one charge's structure is then given the other charge and relaxed. Each method relaxed both states at those spins, and followed each along the line through the minima, with closed shells kept unpolarised. Lower electronic states were searched for at both minima's structures, and not at the other points. The points take a looser SCF tolerance than the default, which moved a test's energy by under 0.2 meV. Where the carrier leaves its orbital on the defect, the difference of the two curves is extended as a straight line. Levels have Kumagai and Oba's correction (Phys. Rev. B 89, 195205), and count from that method's own band edges. The ions beyond the cell are added, as a second vibration that a point charge displaces, to the relaxation energies, Huang–Rhys factors, light, barriers and cross-sections. Cross-sections follow Alkauskas, Yan and Van de Walle (Phys. Rev. B 90, 075202), on each method's anharmonic curves. All take HSE06's electron–phonon coupling with the bands within 26 meV of the edge, uncorrected for the cell's charge, and a point charge's Sommerfeld factor at HSE06's harmonic mean mass. That analysis is by our own code. There is no spin–orbit coupling, dispersion term, vibrational entropy or narrowing of the gap by vibrations.", "lab_check": {"result": "This kind missed most of the marks that were set before it was compared with measurements. Only its levels passed. The figures are HSE06's, mostly for Si, Ge and GaN, and no gate oxide or silicon nitride was checked.", "levels": "Passed in HSE06 and DD-r²SCAN, and missed in the other two. 55 of 57 were found, and missed by 0.13 eV on average (10% of the gap), and by up to 0.67. DD-r²SCAN's missed by 0.13, HISS's by 0.18 and r²SCAN's by 0.28. Differences within a host missed by 0.14 eV, which is 90% of their mean size, though those over 0.2 eV had the right sign in 93% of pairs. The only three in oxides (Ga₂O₃ and ZnO) were all about 0.4 eV too shallow (34 to 71% of their depth). HSE06's gaps of GaN and AlN are 8% too narrow, and the other hybrids' 5 to 16% too wide. Oxides' gaps may be further off.", "relaxation_energies": "Missed. 20 were too large by 0.17 eV on average (53% of the measured mean), as an offset and not a factor, and the other hybrids' were larger still. In GaN about 0.07 eV of that comes from how the measured ones are defined. Changes within a host were good to 28%, and those over 0.1 eV had the right sign in 96% of pairs. Ten phonon energies were 37% too low, largely as they leave out the ions beyond the cell.", "light": "Missed. All 16 energies were too low, by 0.45 eV on average (17%; DD-r²SCAN's missed by 12% and HISS's by 11%) and by up to 1.3 in ZnO, though changes over 0.2 eV within a host all had the right sign. Ten widths in GaN were within 11% on average, but their order was unreliable.", "cross_sections": "Missed badly. 30 of 44 got a value. The 16 that release under three times their relaxation energy were off by a median factor of 10, and by up to 10⁵. The other 14 were off by a median factor of about 6,000, and by up to 10¹⁰ or more, nearly all too low, as were all 7 at attractive centres.", "barriers": "Missed. The cross-sections' own had a value for only 11, which missed by 0.02 eV on average, or as much as their size. Of the 16 classical barriers on the curves, 8 were under 0.1 eV, and the rest were 0.12 to 2.3 eV. So a high barrier or a small cross-section here doesn't show that the real capture is slow."}, "known_error": "A random sample, of 69 levels of 25 defects, was repeated in HSE06 in a cell about twice as large, at one k-point. In gaps over 2 eV the levels moved by 0.3% of the gap on average, the relaxation energies by 1.5% of their mean and the barriers by 5% of theirs. In narrower gaps those were 1.3%, 7% and 27%, the last mostly in a few cases. Cross-sections typically moved under twofold, but at worst by over 10⁵ (in Ge). By the later, fuller set of those repeats, about one in nine distances between the minima, and one in seven Huang–Rhys factors, moved by 10% or more. Searching 26 crossings in all coordinates changed their barriers by about 20% of their mean, and lowered 5 by over 0.1 eV. In a small cell, VASP's HSE06 repeated 172 sums of the two relaxation energies to 0.3% of their mean in the wider gaps, and to 0.5% in the narrower. In one more it ended in another electronic state, and was 55% higher. A barrier that rests on an extended curve is rough. Searching 61 defects again, with three times the random moves, found a lower state at 7 of their 183 stable charges (4%).", "definitions": "Q is the mass-weighted distance along the straight line from the higher charge's minimum (x = 0) to the lower's (x = 1). A charge's relaxation energy is its energy at the other's structure above its own minimum. Its phonon energy is from the cell's curvature along Q about that minimum, and its Huang–Rhys factor counts the phonons in its relaxation. A barrier on the curves is the least classical energy at which the two states meet, with the carrier at its band's edge. Tunnelling or a crossing off the line can make a real activation energy far lower, and a repulsive centre's field adds to it. Marcus's is (released − λ)²/4λ, for the mean relaxation energy λ, where the two are within twofold. A capture is inverted if it releases more than the final charge's relaxation energy. Light's energies are vertical ones, between the level and that band's edge. They're given where they lie in the gap and both charges keep the carrier on the defect, and don't show that it glows. A width is at half height, for a Gaussian. It takes one vibration along the line for all those in the cell, and so is narrower than they would give wherever soft and stiff ones both take part. A cross-section is for direct capture by many phonons alone, into one final structure, and is the coefficient over √(3kT/m), with the density-of-states mass. It leaves out capture through excited or hydrogen-like states, other vibrations, Auger capture and light, so a real one can be far larger. The carrier is taken to be in its band, though many oxides trap holes by themselves. A host's atom between the sites, with an empty site beside it, has sometimes just swung aside by about 1 Å, with its bonds whole. A small v is a vacancy.", "notes_with_values_in_HSE06_unless_they_name_another_method": ["Some of these results are doubtful; see the notes after them."], "band_gap_eV": {"HSE06": 8.11, "DD-r²SCAN": 10.15, "HISS": 9.45, "r²SCAN": 7.15}, "level_above_valence_band_eV": {"HSE06": 5.99, "DD-r²SCAN": 7.3, "HISS": 6.84, "r²SCAN": 5.38}, "distance_between_the_minima_u½Å": {"HSE06": 3.63, "DD-r²SCAN": 4.03, "HISS": 3.99, "r²SCAN": 3.62}, "longest_move_of_an_atom_Å": {"HSE06": 0.5, "DD-r²SCAN": 0.54, "HISS": 0.54, "r²SCAN": 0.5}, "part_of_each_relaxation_energy_from_ions_beyond_the_cell_eV": 0.39, "states": [{"charge": 1, "net_spin_μB": 1, "structure_in_HSE06": "One Si lies 0.41 Å from a 6-fold site of Al, with 3 O at 1.68 to 1.72 Å and 1 Cl at 2.38 Å. One Cl lies on a 4-fold site of O, with 3 Al at 2.12 to 2.23 Å, 1 Si at 2.38 Å and 4 O at 2.69 to 2.73 Å. Those two atoms are 2.38 Å apart.", "relaxation_energy_eV": {"HSE06": 2.05, "DD-r²SCAN": 2.12, "HISS": 2.15, "r²SCAN": 2.02}, "phonon_energy_meV": {"HSE06": 57, "DD-r²SCAN": 61, "HISS": 62, "r²SCAN": 57}, "Huang_Rhys_factor": {"HSE06": 33.0, "DD-r²SCAN": 32.0, "HISS": 32.0, "r²SCAN": 32.0}}, {"charge": 0, "net_spin_μB": 0, "structure_in_HSE06": "One Si lies 0.49 Å from a 6-fold site of Al, with 3 O at 1.73 to 2.19 Å and 1 Cl at 2.47 Å. One Cl lies on a 4-fold site of O, with 3 Al at 2.12 to 2.23 Å, 1 Si at 2.47 Å and 3 O at 2.69 to 2.72 Å. Those two atoms are 2.47 Å apart.", "relaxation_energy_eV": {"HSE06": 1.97, "DD-r²SCAN": 2.12, "HISS": 2.14, "r²SCAN": 1.84}, "phonon_energy_meV": {"HSE06": 44, "DD-r²SCAN": 44, "HISS": 44, "r²SCAN": 44}, "Huang_Rhys_factor": {"HSE06": 39.0, "DD-r²SCAN": 43.0, "HISS": 43.0, "r²SCAN": 36.0}}], "electron_capture": {"reaction": "Cl_O–Si_Al(+1) + e⁻ → Cl_O–Si_Al(0)", "centre": "attractive", "energy_released_eV": {"HSE06": 2.13, "DD-r²SCAN": 2.85, "HISS": 2.61, "r²SCAN": 1.77}, "barrier_on_the_curves_eV": {"HSE06": 0.01, "HISS": 0.09, "r²SCAN": 0.0}, "Marcus's_barrier_eV": {"HSE06": 0.0, "DD-r²SCAN": 0.06, "HISS": 0.02, "r²SCAN": 0.0}, "emitted_light_eV": {"HSE06": 0.16, "DD-r²SCAN": 0.72, "HISS": 0.47}, "its_width_at_0_K_eV": {"DD-r²SCAN": 0.56}, "absorbed_light_that_frees_the_carrier_eV": {"HSE06": 4.18, "DD-r²SCAN": 4.97, "HISS": 4.76, "r²SCAN": 3.8}, "doubts_on_the_cross_section": "The coupling along the line is very weak, as it is where symmetry forbids it, so other vibrations, or a band just past the edge, may carry the capture. An attractive centre often captures much faster through its hydrogen-like states.", "direct_multiphonon_cross_section_at_300_K_cm²": {"HSE06": 1.3e-15, "DD-r²SCAN": 5.3e-17, "HISS": 3.5e-16, "r²SCAN": 1.7e-15}, "its_range_among_the_hybrids_in_decades": 1.4, "in_HSE06": {"coupling_eV_per_u½Å": 0.0031, "coupling_taken_at": "Cl_O–Si_Al(0)", "Sommerfeld_factor_at_300_K": 10.0, "coefficient_at_300_K_cm³_per_s": 2.4e-08, "cross_section_cm²": {"150 K": 2.6e-15, "450 K": 8.2e-16}, "its_activation_energy_near_300_K_eV": -0.03}}, "hole_capture": {"reaction": "Cl_O–Si_Al(0) + h⁺ → Cl_O–Si_Al(+1)", "centre": "neutral", "energy_released_eV": {"HSE06": 5.99, "DD-r²SCAN": 7.3, "HISS": 6.84, "r²SCAN": 5.38}, "barrier_on_the_curves_eV": {"HSE06": "over 2.5", "DD-r²SCAN": "over 2.5", "HISS": "over 2.5", "r²SCAN": "over 2.5"}, "Marcus's_barrier_eV": {"HSE06": 1.97, "DD-r²SCAN": "over 2.5", "HISS": "over 2.5", "r²SCAN": 1.54}, "emitted_light_eV": {"HSE06": 3.94, "DD-r²SCAN": 5.18, "HISS": 4.68, "r²SCAN": 3.36}, "its_width_at_0_K_eV": {"HSE06": 0.64, "DD-r²SCAN": 0.61, "HISS": 0.61, "r²SCAN": 0.64}, "absorbed_light_that_frees_the_carrier_eV": {"HSE06": 7.96, "DD-r²SCAN": 9.43, "HISS": 8.98}, "direct_multiphonon_cross_section_at_300_K_cm²": {"HSE06": "under 1e-24", "DD-r²SCAN": "under 1e-24", "HISS": "under 1e-24", "r²SCAN": "under 1e-24"}, "in_HSE06": {"coupling_eV_per_u½Å": 0.11, "coupling_taken_at": "Cl_O–Si_Al(+1)", "Sommerfeld_factor_at_300_K": 1.0}}, "agreement_between_methods": {"the_level_lies": {"in the gap's upper half": "HSE06, DD-r²SCAN, HISS and r²SCAN"}, "the_lower_barrier_on_the_curves_is": {"the electron's": "HSE06, DD-r²SCAN, HISS and r²SCAN"}, "the_electron's_capture_is": {"inverted": "HSE06, DD-r²SCAN and HISS", "not inverted": "r²SCAN"}, "the_hole's_capture_is": {"inverted": "HSE06, DD-r²SCAN, HISS and r²SCAN"}, "range_of_λ_among_the_hybrids_as_percent_of_its_mean": 7}, "atoms_in_HSE06": {"orbital_that_takes_the_carrier": "By Löwdin's projections at x = 0.4 and one k-point, which can make like atoms differ, it has 52% on Si1 (mostly s), 10% on O3 (mostly p), 7% on O1 (mostly p) and 5% on O2 (mostly p), and 2% on the half of the atoms that is furthest from the defect.", "bonds_and_near_distances_that_change_most_Å_from_+1_to_0": ["O3–Si1 1.722 → 2.412", "Al2–O3 2.175 → 1.808", "O4–Si1 2.466 → 2.186", "Al4–O2 2.153 → 1.936", "Al5–O3 1.983 → 1.790", "Al5–O5 2.033 → 2.208"], "columns": "atom | place at x = 0, in Å from the defect's middle | move to x = 1, in Å | moments at x = 0 and 1, in μB | Bader charges likewise", "nearest_atoms": ["Si1 | 0.39 0.71 0.87 | 0.22 0.10 0.01 | 0.43 0.00 | 2.54 1.74", "Cl1 | -0.39 -0.71 -0.87 | 0.00 0.01 0.06 | 0.13 0.00 | -0.94 -0.92", "O1 | 1.14 2.11 1.42 | 0.24 0.19 -0.12 | 0.06 0.00 | -1.74 -1.76", "O2 | 1.26 -0.66 1.40 | 0.20 -0.13 -0.08 | 0.05 0.00 | -1.73 -1.74", "O3 | -1.23 0.57 1.44 | -0.49 -0.12 -0.04 | 0.05 0.00 | -1.72 -1.70", "Al1 | 0.52 -2.34 -1.88 | 0.00 0.03 0.02 | 0.01 0.00 | 2.57 2.57", "Al2 | -2.28 -0.79 0.11 | -0.02 0.05 0.07 | 0.01 0.00 | 2.57 2.58", "Al3 | 0.51 0.79 -2.25 | -0.04 0.00 0.01 | 0.02 0.00 | 2.58 2.58", "O4 | 1.97 0.64 -1.02 | -0.05 0.04 0.15 | 0.06 0.00 | -1.68 -1.68", "Al4 | 2.80 -0.68 -0.10 | 0.02 -0.05 0.05 | 0.01 0.00 | 2.59 2.59", "Al5 | -2.00 -0.72 2.74 | -0.03 0.02 0.00 | 0.01 0.00 | 2.59 2.58", "O5 | -3.51 -0.67 1.38 | -0.19 -0.12 -0.08 | 0.00 0.00 | -1.73 -1.72"]}, "curves_in_HSE06": {"columns": "x | Q in u½Å | the cell's energy in eV above its own minimum, of Cl_O–Si_Al(+1) | of Cl_O–Si_Al(0). Brackets mark a point that the curve leaves out, as one charge's electrons are changing their state there or before it, and a dash one that wasn't obtained.", "points": ["-0.53 | -1.91 | 2.658 | (4.964)", "-0.42 | -1.51 | 1.447 | 3.651", "-0.30 | -1.07 | 0.628 | 2.696", "-0.21 | -0.76 | 0.281 | 2.232", "0.00 | 0.00 | 0.000 | 1.577", "0.20 | 0.73 | 0.148 | 1.198", "0.40 | 1.45 | 0.445 | 0.811", "0.60 | 2.18 | 0.770 | 0.417", "0.80 | 2.90 | 1.146 | 0.116", "1.00 | 3.63 | 1.652 | 0.000", "1.23 | 4.45 | 2.443 | 0.168", "1.42 | 5.16 | 3.359 | 0.613", "1.63 | 5.91 | 4.576 | 1.409", "1.84 | 6.69 | 6.135 | 2.606"]}, "host_crystal": {"primitive_cell_Å": ["-4.7596 0.0000 0.0000", "2.3798 -4.1219 0.0000", "-2.3798 1.3740 4.3321"], "supercell_matrix": [[-2, -3, -1], [0, 2, -1], [3, 0, -1]], "nearest_image_Å": 12.7, "means_over_directions_in_r²SCAN": {"optical_permittivity": 3.1, "static_permittivity": 10.1, "mean_longitudinal_optical_phonon_meV": 108}, "masses_of_one_band_and_valley_in_HSE06": {"electron": {"density_of_states": 0.38, "harmonic_mean": 0.38}, "hole": {"density_of_states": 2.1, "harmonic_mean": 0.9}}}, "notes_on_the_results": {"notes_with_values_in_HSE06_unless_they_name_another_method": ["Cl_O–Si_Al(+1) is never the lowest charge (a negative U), by at least 0.48 eV: +2 and 0 are equal at 6.08 eV from the valence band's edge.", "This Cl_O–Si_Al(0) lies 0.38 eV above the lowest that was found at that charge, and so is metastable. The level between the two charges' lowest states is at 5.60 eV from the valence band's edge."]}, "run_times": ["HSE06 relaxation and search for lower electronic states in our DFT code, 4 runs (190 atoms): 20 to 30 s each on one H100.", "HSE06 in our DFT code: both charges' relaxations, the points of both curves, and the searches for lower electronic states (190 atoms): 188 s on one H100.", "HSE06 relaxation of the perfect supercell, and band edges in the primitive cell, in our DFT code (190 atoms): 22 s on one H200.", "HSE06 electron–phonon couplings with the band edges in our DFT code (190 atoms): 101 s on one H100.", "DD-r²SCAN in our DFT code: both charges' relaxations, the points of both curves, and the searches for lower electronic states (190 atoms): 202 s on one H100.", "DD-r²SCAN relaxation of the perfect supercell, and band edges in the primitive cell, in our DFT code (190 atoms): 14 s on one H200.", "HISS in our DFT code: both charges' relaxations, the points of both curves, and the searches for lower electronic states (190 atoms): 209 s on one H100.", "HISS relaxation of the perfect supercell, and band edges in the primitive cell, in our DFT code (190 atoms): 28 s on one H200.", "r²SCAN in our DFT code: both charges' relaxations, the points of both curves, and the searches for lower electronic states (190 atoms): 641 s on 32 vCPUs (Intel Xeon 6975P-C).", "r²SCAN relaxation of the perfect supercell, and band edges in the primitive cell, in our DFT code (190 atoms): 12 s on 32 vCPUs (AMD EPYC)."]}